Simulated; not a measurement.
{"formula": "Gd2PoS2", "space_group": "P-3m1", "property": "magnetic ordering temperature, exchange couplings and magnons", "method": {"name": "r²SCAN+rVV10 fit to collinear orders' energies, with a classical Monte Carlo", "program": "The DFT code and UppASD 6.0.2", "known_error": "Our tests had too few crystals with such spins to give its error."}, "notes": ["The couplings are from the energies of collinear orders, with the relaxed crystal held. 20 runs were made, in cells of up to 20 atoms. The k-meshes have 18 to 75 points.", "The magnons are from linear spin-wave theory without anisotropy.", "The Curie–Weiss temperature is much rougher than an ordering temperature, and can have the wrong sign where couplings compete.", "A coupling's neighbours are the number of such pairs that an atom of its first site has, on average.", "With the same couplings, quantum spins S would have mean-field and Curie–Weiss temperatures (S + 1)/S times as large as these classical ones.", "The model leaves out the spins' dipolar energy, which matters where they order at a few kelvin.", "The values leave out spin–orbit coupling.", "The remaining notes are on the crystal's structure and ground state.", "Nearly all the compounds of Po from which the hull is built are copies of like elements' compounds, so a missing competing phase is likelier than usual.", "Without spin–orbit coupling, the gap in r²SCAN+rVV10 of a compound of Pb, Bi or Po can be far wider than the real one, as it is in PbTe and Bi₂Te₃.", "With spin–orbit coupling a gap in r²SCAN+rVV10 is usually too narrow, so it needn't be nearer the real one than the gap without.", "r²SCAN+rVV10 can choose the wrong magnetic order, or give one to a crystal that really has none."], "caution": "Some of these results are doubtful; see the notes after them.", "structure": {"cell": {"a": 4.543, "c": 7.745}, "sites": [["Gd", "2d", "1/3", "2/3", 0.2738], ["Po", "1a", 0, 0, 0], ["S", "2d", "1/3", "2/3", 0.6343]], "relaxed_in": "r²SCAN+rVV10", "starting_structure": "a guess, made by putting other elements into another crystal's structure, with its cell estimated from like compounds, by learned potentials and a fit to DFT's volumes"}, "values": {"neel_temperature_K": 7.1, "mean_field_temperature_K": 12, "curie_weiss_temperature_K": -17, "model_keeps_the_order": true, "magnon_bandwidth_meV": 1.1, "fastest_magnon_speed_km_per_s": 0.6, "slowest_magnon_speed_km_per_s": 0.29, "mean_spins_with_what_they_induce_μB": {"Gd": 7.0}, "chief_couplings": [{"pair": "Gd–Gd", "distance_Å": 4.38, "neighbours": 3, "spins": "33% opposed", "J_meV": 0.18}, {"pair": "Gd–Gd", "distance_Å": 4.54, "neighbours": 6, "spins": "67% opposed", "J_meV": -0.18}, {"pair": "Gd–Gd", "distance_Å": 4.99, "neighbours": 3, "spins": "33% opposed", "J_meV": -0.28}, {"pair": "Gd–Gd", "distance_Å": 6.31, "neighbours": 3, "spins": "opposed", "J_meV": -0.07}, {"pair": "Gd–Gd", "distance_Å": 6.74, "neighbours": 3, "spins": "opposed", "J_meV": -0.88}, {"pair": "Gd–Gd", "distance_Å": 7.74, "neighbours": 2, "spins": "parallel", "J_meV": -0.05}]}, "ground_state": {"method": "r²SCAN+rVV10", "program": "dft", "energy_above_hull_meV_per_atom": 0, "magnetic_order": "antiferromagnetic"}, "notes_on_the_results": {"notes": ["They are fitted to E = −Σ J e·e over pairs of unit vectors, so a positive J favours parallel spins. There are 7 couplings, out to 7.8 Å, which take in those of longer bonds. Of the couplings, 1 is too small to tell from none, and taken as none. The fit misses the energies by 0.04 meV per spin, where those energies span 3.9 meV per spin. So large a misfit could hide weak couplings that matter, so the results are rough.", "All of one atom's couplings add up to: Gd +3.01 meV. In such a sum each counts as positive where it favours this order. In the model, parallel spins lie 3.7 meV per spin above this order, with the structure held.", "In the model this order is stable against every small turn, so no spiral, canting or other order lies lower."]}, "run_times": {"this_property": ["r²SCAN+rVV10 single point, 11 runs (spin-polarised): from 22 s (5 atoms, 75 k-points) to 89 s (10 atoms, 36 k-points) on 4 vCPUs (Intel Xeon), summing to 11 min.", "r²SCAN+rVV10 single point, 9 runs (20 atoms, spin-polarised): from 47 s (20 k-points) to 2.0 min (3×3×3 k-mesh) on 16 vCPUs (Intel Xeon), summing to 11 min.", "UppASD, classical Heisenberg Monte Carlo temperature scan with the model's ground state and spin waves (4 spins and 40 couplings per cell, supercells of some thousands of spins): 20 s on 16 vCPUs (AMD EPYC).", "Together these used 3.8 vCPU-hours."]}}